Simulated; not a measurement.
{"formula": "Y3Cu2Ga", "space_group": "P-3m1", "property": "orbital make-up of the electronic states", "method": {"name": "r²SCAN, with Löwdin's projections of the states", "program": "our DFT code", "known_error": "In our tests on 61 crystals, our DFT code and VASP agreed within 0.05 eV on a centre and 1 point on a share nine times in ten, but another choice of orbitals often changes a share by 10 to 60% of itself, and typically moves a centre by 0.1 eV, or by 0.3 for an early metal's d and 0.7 for a metal's p."}, "notes": ["Our DFT code projects the states on free atoms' orbitals, made orthogonal by Löwdin's method, and our own script averages over energy, so counts and shares are approximate.", "A shell's centre is the mean energy of the middle 80% of its filled states, over all its element's atoms, and its marks are the means around their 10% and 90% points. Its count includes its share of the bonds, so a formally empty shell has one too.", "Energies are from the Fermi level, and states are counted down to −12 eV, or −17 for Y 4d, Ga 4s and Ga 4p. A shell may have gaps between its marks, so its centre is a mean and needn't be a level. Weight in a distant band can pull a mark far out, and the centre too.", "Densities of states are of both spins, and are converged to about 5%, except beside narrow peaks and in dips. Those at the Fermi level are averaged over about 0.1 eV, so beside a steep edge they take in its tail.", "The rest of the states lies in shells that aren't named, such as most elements' outer s, or in no orbital, as between the atoms. Most metals' empty p shells aren't projected on, so their neighbours' counts and shares take in part of that weight.", "The d shell of Y is wide enough to take in part of the neighbours' states, so its weight in the filled states and at the Fermi level can be too high."], "values": {"filled_shells": {"Y 4d": {"electrons_per_atom": 2.2, "centre_eV": -2.08, "lower_mark_eV": -4.7, "upper_mark_eV": -0.3}, "Cu 3d": {"electrons_per_atom": 9.7, "centre_eV": -3.12, "lower_mark_eV": -3.5, "upper_mark_eV": -2.7}, "Ga 4s": {"electrons_per_atom": 1.2, "centre_eV": -6.46, "lower_mark_eV": -7.3, "upper_mark_eV": -3.7}, "Ga 4p": {"electrons_per_atom": 2.6, "centre_eV": -1.89, "lower_mark_eV": -4.1, "upper_mark_eV": -0.5}}, "states_at_the_fermi_level_per_eV_per_atom": 0.54, "mean_states_per_eV_per_atom_in_ranges_from_the_fermi_level": {"−1.5 to 0 eV": 0.6, "−0.3 to 0 eV": 0.54, "0 to 0.3 eV": 0.79, "0 to 1.5 eV": 0.71}, "shares_at_the_fermi_level_percent": {"Y 4d": 65, "Ga 4p": 10, "Cu 3d": 6, "Ga 4s": 1, "the rest": 19}, "states_at_the_fermi_level_per_eV_per_atom_of_its_element": {"Y 4d": 0.7, "Cu 3d": 0.095, "Ga 4s": 0.024, "Ga 4p": 0.33}}, "structure": {"cell": {"a": 4.961, "c": 12.134}, "sites": [["Y", "2c", 0, 0, 0.2438], ["Y", "2d", "1/3", "2/3", 0.0785], ["Y", "2d", "1/3", "2/3", 0.5842], ["Cu", "1a", 0, 0, 0], ["Cu", "1b", 0, 0, 0.5], ["Cu", "2d", "1/3", "2/3", 0.8327], ["Ga", "2d", "1/3", "2/3", 0.332]], "relaxed_in": "r²SCAN", "starting_structure": "a calculated one from the Alexandria database"}, "ground_state": {"method": "r²SCAN", "program": "our DFT code", "energy_above_hull_meV_per_atom": 42, "magnetic_order": "none"}, "notes_on_the_results": {"notes": ["Within 1.5 eV of the Fermi level the density of states, per eV and atom and averaged over about 0.1 eV, is highest (1.12) at the upper end of that range. Within 1.5 eV of the Fermi level it is lowest (0.20) at +0.95 eV."]}, "run_times": {"this_property": ["Our DFT code, r²SCAN single point with density of states (12 atoms, 192 k-points, 1,350-point k-mesh for the density of states): 22 s on 16 vCPUs (AMD EPYC)."]}}